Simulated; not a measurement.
{"formula": "V2Ni4Pt3", "space_group": "C2/m", "property": "magnetic ground state among collinear orders", "method": {"name": "r²SCAN", "program": "dft", "known_error": "On metals of V to Ni other than oxides and halides in our tests, it told rightly whether a magnet has a net moment or is an antiferromagnet in 82 of 96, made strong magnets' net moments 14% too large on average, and gave moments to 13 of 22 that have no magnetic order. Its competing phases and elements may have used any of our builds. Put on one zero, their energies agreed within 0.13 meV per atom in nine of ten, but about one magnetic run in fifty ended in another state."}, "notes": ["The values leave out spin–orbit coupling."], "structure": {"cell": {"a": 8.274, "b": 3.656, "c": 7.919, "beta": 109.01}, "sites": [["V", "4i", 0.3305, 0, 0.7775], ["Ni", "4i", 0.0051, 0, 0.6821], ["Ni", "4i", 0.3318, 0, 0.1031], ["Pt", "2a", 0, 0, 0], ["Pt", "4i", 0.3311, 0, 0.4326]], "relaxed_in": "r²SCAN", "starting_structure": "a calculated one from the Alexandria database"}, "values": {"magnetic_order": "none", "kind_of_order_is_decided_in_this_method": true, "net_moment_μB_per_formula_unit": 0.0}, "ground_state": {"method": "r²SCAN", "program": "dft", "energy_above_hull_meV_per_atom": 47}, "notes_on_the_results": {"notes": ["No lower state came from starting with parallel or opposed spins."]}}